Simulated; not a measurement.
{"formula": "Sc2Co2Zn", "space_group": "C2/c", "property": "plasma frequency and Fermi velocity", "method": {"name": "r²SCAN", "program": "The DFT code and BoltzTraP2 26.3.1", "known_error": "In our tests on 28 metals, its plasma frequencies missed the measured ones by 13% in the median and were mostly too high, most of all in the magnets Fe and FeSn, at 1.7 and 2.6 times the measured."}, "notes": ["BoltzTraP2 interpolated the bands from 3759 irreducible k-points. The sums over the Fermi surface are at 300 K, without spin–orbit coupling. The plasma frequency is Drude's, unscreened. All electrons are taken to have one mean free path λ, which isn't calculated. Correlations that make electrons heavier are left out.", "These are the figures of the magnetic order that is given, and can change much with that order.", "The remaining notes are on the crystal's structure and ground state.", "r²SCAN puts the magnetic metals Cr, Fe and Co too low in energy beside many of their compounds, so one that has been made can seem unstable, most of all where that element is among its competing phases.", "r²SCAN can give a metal moments that are too large, or that the real one lacks, and can choose the wrong order."], "structure": {"cell": {"a": 9.002, "b": 4.954, "c": 7.347, "beta": 106.79}, "sites": [["Sc", "8f", 0.147, 0.1555, 0.1462], ["Co", "8f", 0.1424, 0.3501, 0.5088], ["Zn", "4e", 0, 0.6568, 0.25]], "relaxed_in": "r²SCAN", "starting_structure": "a calculated one from the Alexandria database"}, "values": {"plasma_frequency_eV": 1.94, "rms_fermi_velocity_1e5_m_per_s": 2.13, "resistivity_times_mean_free_path_1e-16_ohm_m2": 29.8, "lowest_plasma_frequency_eV": 1.7, "highest_plasma_frequency_eV": 2.18, "resistivity_times_mean_free_path_along_best_axis_1e-16_ohm_m2": 24.4, "resistivity_times_mean_free_path_along_worst_axis_1e-16_ohm_m2": 37.7}, "ground_state": {"method": "r²SCAN", "program": "dft", "energy_above_hull_meV_per_atom": 108, "magnetic_order": "antiferromagnetic"}, "notes_on_the_results": {"notes": ["The plasma frequency is 2.18 eV along b, 1.91 at 4° from [10−1] and 1.70 at 16° from [101], with a root mean square of 1.94. On their own k-mesh, these sums have 0.50 states per eV and atom at the Fermi level.", "The resistivity times λ is 24.4 × 10⁻¹⁶ Ω m² along b, 30.1 at 8° from [10−1] and 37.7 at 20° from [101], with a harmonic mean of 29.8.", "The remaining notes are on the crystal's structure and ground state.", "Another structure of this formula, one from Alexandria in space group Immm, lies 32 meV per atom below the crystal."]}, "run_times": {"this_property": ["r²SCAN single point with band energies, 22 runs (20 atoms, 288 k-points, spin-polarised): from 44 s (bands at 72 k-points) to 2.2 min (bands at 376 k-points) on 16 vCPUs, summing to 38 min.", "BoltzTraP2, band interpolation and Boltzmann transport, 4 runs (20 atoms): from 5 s (26 bands, 198 irreducible k-points) to 17 s (26 bands, 1,358 irreducible k-points) on 4 vCPUs (Intel Xeon), summing to 40 s.", "BoltzTraP2, band interpolation and Boltzmann transport (20 atoms, 26 bands, 3,759 irreducible k-points): 50 s on 32 vCPUs (AMD EPYC).", "Together these used 11 vCPU-hours."]}}